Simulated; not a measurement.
{"material": "amorphous Ti₀.₇Sc₀.₃O₁.₅₉N₀.₁₈ on monolayer MoS₂", "family": "amorphous insulators on monolayer channels", "design": {"channel": "MoS2", "host": "Ti", "guest": "Sc", "share": 0.3, "nitrogen": 0.1}, "what": "one cell of amorphous Ti₀.₇Sc₀.₃O₁.₅₉N₀.₁₈", "formula": "Sc11Ti26N7O58", "method": "Quenched from the melt with the learned potential PET-MAD, which also gave the vibrations, and relaxed with its cell in r²SCAN (our DFT code). The gap with vibrations is from one snapshot, so its difference from the gap at rest is noisy. A gap is at Γ. It passes over one filled level for every 20 anions, and up to as many empty ones that are spread over fewer than ten atoms. The number of empty levels that are passed over is 1 in r²SCAN, 0 in HSE06, and in dielectric-dependent PBE0 0 at rest and 1 in the snapshot. So those four gaps may not all end on the same level. With no empty level passed over in each, and the same filled ones, the gaps would be 2.97, 4.06, 4.42 and 4.26 eV. Our DFT code is version 0.2.0, and VASP is version 6.6.1, in our patched build r10. PET-MAD gives forces in two ways, as the gradient of its energy and by a quicker direct prediction, which needn't agree with it. This cell was quenched with the gradient, and the glasses in the method's own check against measurements with the direct forces. The optical permittivity is from r²SCAN in VASP.", "check_against_measurements": {"summary": "This method failed its check, against 20 barriers for holes by photoemission on MoS₂ and WS₂ of one or more layers. A change of insulator was 1.31 eV off (root mean square), where 0.5 was allowed and predicting no change gives 1.28. The values were 1.0 eV off, and the worst, one each of TiO₂ and ZnO, 2.5 eV. Three changes of channel on silica were 0.95 eV off, against 0.57. Six conduction edges by internal photoemission were from 0.4 eV too low to 1.4 eV too high. These figures are from before hydrogen was tethered to the anions in the melt. The channel's gap, which the barrier for electrons subtracts, is unchecked, as are the density, the permittivity and the bonds.", "properties": {}}, "caveats": ["By our own rule, a cell is partly crystallised if its cations' strongest Bragg peak is over half a perfect crystal's. Glassy ones have 0.15 to 0.4 of it, and some lie between.", "The hybrid's gaps of these glasses can miss those of real films by about 2 eV either way. Silica's is 9.9 eV against a measured 8.9 (Afanas'ev and Stesmans, 2000)."], "quench_ps": 14.1, "partly_crystallised": false, "density_g_cm3": 3.471, "optical_permittivity_zz": 4.871, "gap_ev": {"r2scan": 3.064, "hse06": 4.064, "dielectric_dependent_pbe0": 4.423, "dielectric_dependent_pbe0_with_vibrations": 4.371}, "cations": {"Sc": {"anions_around": 6.0, "median_bond_angstrom": 2.126}, "Ti": {"anions_around": 5.269, "median_bond_angstrom": 1.923}}, "largest_force_left_ev_angstrom": 0.019, "structure_from_learned_potential": {"lattice_angstrom": [[11.048, 0.0, 0.0], [0.0, 11.048, 0.0], [0.0, 0.0, 11.048]], "sites_fractional": [["O", 0.3859, 0.7312, 0.0145], ["Sc", 0.5974, 0.9704, 0.5106], ["Ti", 0.2094, 0.0362, 0.8002], ["O", 0.2526, 0.2278, 0.5285], ["Sc", 0.458, 0.0914, 0.2358], ["O", 0.4746, 0.5271, 0.47], ["O", 0.0632, 0.95, 0.8176], ["Sc", 0.016, 0.3637, 0.2088], ["O", 0.5644, 0.857, 0.9446], ["O", 0.3097, 0.0839, 0.3668], ["Ti", 0.3152, 0.6063, 0.0978], ["O", 0.254, 0.4235, 0.3879], ["O", 0.4088, 0.9243, 0.4958], ["O", 0.7557, 0.0539, 0.438], ["Ti", 0.1771, 0.5826, 0.8155], ["Ti", 0.3271, 0.5692, 0.3805], ["O", 0.5697, 0.957, 0.3198], ["N", 0.4331, 0.5564, 0.2413], ["Ti", 0.4152, 0.9157, 0.0218], ["O", 0.9718, 0.7576, 0.4293], ["O", 0.6265, 0.4149, 0.2688], ["Ti", 0.5799, 0.5568, 0.3335], ["O", 0.64, 0.9085, 0.6772], ["O", 0.3389, 0.1604, 0.7286], ["N", 0.7508, 0.9669, 0.0958], ["O", 0.0092, 0.7432, 0.171], ["O", 0.4924, 0.061, 0.0604], ["O", 0.8604, 0.4845, 0.8891], ["O", 0.8795, 0.2441, 0.8238], ["O", 0.1315, 0.2304, 0.2698], ["Ti", 0.9115, 0.8859, 0.1419], ["Ti", 0.711, 0.5732, 0.8415], ["Ti", 0.7106, 0.771, 0.6571], ["N", 0.5842, 0.6508, 0.7019], ["O", 0.8763, 0.7843, 0.0022], ["O", 0.5877, 0.5907, 0.9368], ["O", 0.3644, 0.9166, 0.1896], ["Ti", 0.4748, 0.3914, 0.152], ["O", 0.9371, 0.5284, 0.582], ["Ti", 0.7129, 0.0107, 0.2694], ["O", 0.156, 0.7015, 0.6731], ["O", 0.0199, 0.2883, 0.5933], ["O", 0.1766, 0.5944, 0.993], ["O", 0.367, 0.4613, 0.0444], ["O", 0.3518, 0.7203, 0.4589], ["Ti", 0.029, 0.6662, 0.564], ["Sc", 0.9951, 0.6089, 0.0346], ["O", 0.14, 0.6088, 0.4506], ["Ti", 0.1607, 0.2811, 0.6731], ["Ti", 0.3242, 0.8474, 0.3434], ["Sc", 0.3113, 0.8027, 0.6213], ["O", 0.6516, 0.1606, 0.2289], ["Ti", 0.4668, 0.6976, 0.8502], ["Ti", 0.8924, 0.335, 0.9754], ["N", 0.865, 0.3137, 0.3276], ["Ti", 0.9442, 0.0875, 0.7824], ["O", 0.1753, 0.8806, 0.3674], ["O", 0.4074, 0.823, 0.7643], ["Ti", 0.3379, 0.0789, 0.5499], ["Ti", 0.4968, 0.2207, 0.7126], ["O", 0.998, 0.0544, 0.4119], ["N", 0.1088, 0.169, 0.7875], ["O", 0.9057, 0.7893, 0.6402], ["O", 0.837, 0.8767, 0.2964], ["Ti", 0.5875, 0.51, 0.6086], ["Sc", 0.8957, 0.9221, 0.4882], ["O", 0.1469, 0.434, 0.7511], ["O", 0.8299, 0.9758, 0.8559], ["Sc", 0.8872, 0.3896, 0.7052], ["O", 0.023, 0.6524, 0.855], ["Ti", 0.7912, 0.7008, 0.3689], ["Sc", 0.9482, 0.8096, 0.8189], ["O", 0.7152, 0.46, 0.7164], ["Sc", 0.8932, 0.1898, 0.4821], ["Ti", 0.7515, 0.3172, 0.1991], ["Ti", 0.2721, 0.2656, 0.3502], ["O", 0.0856, 0.5272, 0.1983], ["O", 0.7238, 0.8126, 0.488], ["O", 0.6712, 0.6824, 0.2631], ["O", 0.2494, 0.6879, 0.2529], ["Sc", 0.1198, 0.043, 0.2894], ["O", 0.8508, 0.4344, 0.1194], ["N", 0.3982, 0.2695, 0.237], ["Ti", 0.7326, 0.8788, 0.9556], ["O", 0.0247, 0.9966, 0.1442], ["N", 0.708, 0.5649, 0.4702], ["O", 0.5949, 0.323, 0.0589], ["O", 0.7681, 0.7336, 0.8194], ["Sc", 0.6401, 0.1574, 0.006], ["O", 0.9033, 0.5713, 0.3365], ["O", 0.5054, 0.125, 0.567], ["O", 0.2354, 0.9734, 0.6387], ["O", 0.5919, 0.178, 0.832], ["Ti", 0.8379, 0.4549, 0.4482], ["O", 0.7954, 0.3296, 0.5552], ["O", 0.3421, 0.5989, 0.8052], ["Ti", 0.0752, 0.6582, 0.2999], ["O", 0.8091, 0.2174, 0.0633], ["O", 0.9046, 0.0602, 0.6304], ["O", 0.0397, 0.3316, 0.0302], ["O", 0.4981, 0.3773, 0.6672], ["O", 0.2941, 0.9819, 0.9364]]}, "structure_after_r2scan": {"lattice_angstrom": [[11.024, -0.184, 0.267], [-0.184, 10.901, 0.171], [0.267, 0.171, 11.02]], "sites_fractional": [["O", 0.3713, 0.7281, 0.0162], ["Sc", 0.6013, 0.9724, 0.5137], ["Ti", 0.2133, 0.0274, 0.8089], ["O", 0.2579, 0.2175, 0.5367], ["Sc", 0.4706, 0.0924, 0.2342], ["O", 0.4722, 0.5394, 0.4634], ["O", 0.0611, 0.942, 0.8304], ["Sc", 0.0412, 0.3691, 0.198], ["O", 0.5655, 0.8484, 0.9563], ["O", 0.311, 0.0664, 0.3709], ["Ti", 0.2908, 0.5974, 0.1089], ["O", 0.2537, 0.42, 0.4], ["O", 0.4154, 0.92, 0.5097], ["O", 0.7628, 0.054, 0.4377], ["Ti", 0.1616, 0.5818, 0.8162], ["Ti", 0.3261, 0.572, 0.3842], ["O", 0.5753, 0.9586, 0.3225], ["N", 0.4316, 0.558, 0.237], ["Ti", 0.4152, 0.9142, 0.0267], ["O", 0.9711, 0.7599, 0.434], ["O", 0.635, 0.4248, 0.2427], ["Ti", 0.58, 0.5598, 0.3182], ["O", 0.6486, 0.9203, 0.6803], ["O", 0.3588, 0.1314, 0.7327], ["N", 0.7571, 0.9681, 0.0994], ["O", 0.0212, 0.7558, 0.1726], ["O", 0.502, 0.0629, 0.0559], ["O", 0.8298, 0.4596, 0.8715], ["O", 0.889, 0.233, 0.8264], ["O", 0.1464, 0.2336, 0.2693], ["Ti", 0.918, 0.8922, 0.14], ["Ti", 0.6903, 0.5608, 0.8365], ["Ti", 0.7109, 0.7783, 0.6684], ["N", 0.5784, 0.655, 0.6999], ["O", 0.8761, 0.7789, 0.0118], ["O", 0.5636, 0.5773, 0.9339], ["O", 0.3734, 0.9163, 0.1959], ["Ti", 0.4718, 0.3953, 0.144], ["O", 0.9206, 0.5228, 0.5844], ["Ti", 0.7213, 0.0156, 0.2687], ["O", 0.1338, 0.7055, 0.6807], ["O", 0.0116, 0.292, 0.5896], ["O", 0.1731, 0.5997, 0.9845], ["O", 0.3403, 0.4501, 0.0603], ["O", 0.3367, 0.7236, 0.4693], ["Ti", 0.0186, 0.6621, 0.568], ["Sc", 0.9933, 0.6146, 0.0544], ["O", 0.1315, 0.6056, 0.4545], ["Ti", 0.1516, 0.2864, 0.6623], ["Ti", 0.3231, 0.8603, 0.3569], ["Sc", 0.315, 0.7843, 0.6458], ["O", 0.6614, 0.1691, 0.2309], ["Ti", 0.4572, 0.705, 0.8572], ["Ti", 0.909, 0.3388, 0.9661], ["N", 0.8771, 0.3196, 0.3184], ["Ti", 0.9512, 0.0791, 0.7805], ["O", 0.1639, 0.8694, 0.3566], ["O", 0.4192, 0.8419, 0.7769], ["Ti", 0.3431, 0.0681, 0.5628], ["Ti", 0.5031, 0.2207, 0.7006], ["O", 0.0044, 0.0565, 0.407], ["N", 0.118, 0.163, 0.7781], ["O", 0.8995, 0.7869, 0.6453], ["O", 0.8443, 0.8823, 0.2977], ["Ti", 0.5738, 0.5156, 0.6035], ["Sc", 0.8974, 0.9231, 0.4912], ["O", 0.1449, 0.4339, 0.7475], ["O", 0.8292, 0.9638, 0.8547], ["Sc", 0.8562, 0.3731, 0.7016], ["O", 0.0024, 0.6303, 0.8664], ["Ti", 0.7917, 0.7027, 0.3686], ["Sc", 0.9455, 0.7953, 0.8218], ["O", 0.6904, 0.4521, 0.7052], ["Sc", 0.8984, 0.1897, 0.4763], ["Ti", 0.7644, 0.3245, 0.1989], ["Ti", 0.279, 0.2631, 0.36], ["O", 0.1125, 0.5417, 0.1991], ["O", 0.7246, 0.8073, 0.4944], ["O", 0.6776, 0.6918, 0.2582], ["O", 0.261, 0.6968, 0.2618], ["Sc", 0.1268, 0.0436, 0.2811], ["O", 0.881, 0.4511, 0.1078], ["N", 0.4117, 0.2699, 0.2505], ["Ti", 0.7333, 0.871, 0.9683], ["O", 0.0285, 0.0115, 0.1379], ["N", 0.7031, 0.5568, 0.4592], ["O", 0.5773, 0.3243, 0.0382], ["O", 0.7601, 0.7226, 0.83], ["Sc", 0.6424, 0.1714, 0.9863], ["O", 0.9063, 0.58, 0.3311], ["O", 0.5125, 0.1309, 0.5553], ["O", 0.2351, 0.9562, 0.6516], ["O", 0.6105, 0.1923, 0.8105], ["Ti", 0.836, 0.4552, 0.4434], ["O", 0.7851, 0.3184, 0.545], ["O", 0.3267, 0.6293, 0.7799], ["Ti", 0.0883, 0.6857, 0.3094], ["O", 0.809, 0.2326, 0.0586], ["O", 0.912, 0.0558, 0.6287], ["O", 0.0567, 0.3343, 0.0212], ["O", 0.4749, 0.3785, 0.6583], ["O", 0.2904, 0.9811, 0.9508]]}, "run_times": ["r²SCAN and HSE06 on the channel in our DFT code, 2 runs (3 to 12 atoms): 8 to 30 s each on 16 vCPUs (AMD EPYC, Intel Xeon).", "melt and quench of the film with PET-MAD, 16 runs (130 atoms): 1,699 to 2,487 s each on 4 vCPUs (AMD EPYC).", "relaxation of the sheet on the film with PET-MAD and D3, 16 runs (166 atoms): 475 to 849 s each on 4 vCPUs (AMD EPYC).", "r²SCAN+rVV10 relaxation of the stack in our DFT code, 16 runs (166 atoms): 68 to 219 s each on 16 vCPUs (AMD EPYC, Intel Xeon).", "melt, quench and vibrations of the glass with PET-MAD, on its energy's gradient, 6 runs (102 atoms): 2,714 to 4,070 s each on 4 vCPUs (AMD EPYC).", "r²SCAN relaxation of the glass in our DFT code, 6 runs (102 atoms): 186 to 456 s each on 16 vCPUs (AMD EPYC, Intel Xeon).", "levels of the glass in our DFT code, once with HSE06 and twice with dielectric-dependent PBE0, 6 runs (102 atoms): 297 to 1,147 s each on 16 vCPUs (AMD EPYC, Intel Xeon)."]}